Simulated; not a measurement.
{"formula": "Cu2O", "space_group": "Pn-3m", "property": "lattice thermal conductivity", "of": {"temperature_K": 300}, "method": {"name": "the phonons' Boltzmann equation with three-phonon, four-phonon and isotope scattering, and wave-like tunnelling between branches, on forces from r²SCAN", "program": "The DFT code, phono3py 4.13 and FourPhonon 1.3, with our own scripts for the force constants", "known_error": "In our test of r²SCAN near 300 K on 44 crystals that are bonded in three dimensions, it lay typically 13% above single crystals' measured values and 50% above polycrystals', and one in ten was off by a factor of 2."}, "notes": ["The conductivity is a mean over directions, for the perfect lattice as it is at 0 K, whether or not that survives to this temperature.", "The force constants were fitted to the forces in 78 randomly displaced supercells, with Born charges found by perturbation theory with r²SCAN.", "The strongest bonds set the cubic forces' share, which says little of a loosely held atom.", "The carriers' medians are weighted by the heat that each mode carries, and that of the free path needn't be the product of the other two. These medians follow whichever modes still carry the heat, so more scattering can raise them.", "Branches are counted from the lowest at each wavevector.", "The phonons' mesh has 2,197 wavevectors, and a listed mode's share of the heat is that of all its equivalent wavevectors together. The modes nearest Γ also stand for the longer waves that the mesh misses, so their shares, and those of the lowest frequencies, depend on the mesh. The four-phonon rates are sampled at random, so the lifetime and share of a mode that is scattered mostly that way can be far off.", "Tunnelling between branches is in the conductivity, and is left out of the shares of the heat and of the medians. Tunnelling isn't calculated again for any figure in grains, with one isotope or without four-phonon scattering.", "The grains' walls are taken to scatter every phonon.", "Wavevectors q are in the reciprocal axes of the conventional cell.", "The remaining notes are on the crystal's structure and ground state.", "r²SCAN binds monovalent Cu in oxides too weakly against divalent Cu and the metal, by about 0.1 eV for each Cu atom in our test against measurement. So it makes Cu₂O unstable against CuO and Cu, though the real one is stable.", "r²SCAN puts Cu's and Ag's filled d levels too high, so such a compound's gap is typically 0.8 to 1.5 eV too narrow, and can close."], "values": {"conductivity_W_per_m_K": 3.8, "isotopically_pure_conductivity_W_per_m_K": 3.9, "conductivity_in_100_nm_grains_W_per_m_K": 3.4, "lattice_thermal_diffusivity_mm2_per_s": 1.4, "isochoric_heat_capacity_MJ_per_m3_K": 2.67, "heat_carriers": {"median_free_path_nm": 6.2, "median_speed_km_per_s": 2.7, "median_lifetime_ps": 2.7, "percent_of_heat_capacity_that_carries_half_the_heat": 6.8}, "frequency_below_which_heat_is_carried_cm-1": {"50%": 143, "90%": 311}, "percent_of_heat_by_frequency_cm-1": {"0 to 50": 26, "50 to 100": 10, "100 to 150": 15, "150 to 200": 8, "200 to 250": 8, "250 to 300": 18, "300 to 350": 12, "over 350": 2}, "percent_of_heat_by_branch": {"1": 10, "2": 10, "3": 10, "4": 0, "5": 0, "6": 1, "7 to 18": 68}, "modes_that_carry_the_most_heat": [{"branch": 3, "at": "q = (1/13, 0, 0)", "equivalent_wavevectors": 6, "frequency_cm-1": 28, "speed_km_per_s": 4.6, "lifetime_ps": 26, "percent_of_heat": 4.1}, {"branch": 3, "at": "q = (1/13, 1/13, 0)", "equivalent_wavevectors": 12, "frequency_cm-1": 39, "speed_km_per_s": 4.4, "lifetime_ps": 8.1, "percent_of_heat": 2.0}, {"branch": 12, "at": "q = (6/13, 5/13, 1/13)", "equivalent_wavevectors": 48, "frequency_cm-1": 268, "speed_km_per_s": 3.8, "lifetime_ps": 2.2, "percent_of_heat": 1.0}, {"branch": 3, "at": "q = (1/13, 1/13, 1/13)", "equivalent_wavevectors": 8, "frequency_cm-1": 48, "speed_km_per_s": 4.2, "lifetime_ps": 7.3, "percent_of_heat": 1.0}, {"branch": 12, "at": "q = (6/13, 5/13, 4/13)", "equivalent_wavevectors": 48, "frequency_cm-1": 329, "speed_km_per_s": 2.9, "lifetime_ps": 3.8, "percent_of_heat": 1.0}, {"branch": 12, "at": "q = (6/13, 5/13, 2/13)", "equivalent_wavevectors": 48, "frequency_cm-1": 291, "speed_km_per_s": 3.6, "lifetime_ps": 2.3, "percent_of_heat": 0.9}, {"branch": 2, "at": "q = (1/13, 1/13, 0)", "equivalent_wavevectors": 12, "frequency_cm-1": 11, "speed_km_per_s": 1.3, "lifetime_ps": 46, "percent_of_heat": 0.9}, {"branch": 3, "at": "q = (2/13, 1/13, 0)", "equivalent_wavevectors": 24, "frequency_cm-1": 60, "speed_km_per_s": 3.6, "lifetime_ps": 3.4, "percent_of_heat": 0.9}], "heat_capacity_weighted_anharmonic_linewidth_percent_of_frequency": 3.5, "that_linewidth_without_four_phonon_scattering_percent": 1.6, "cubic_forces_at_classical_thermal_displacements_percent_of_harmonic": 25, "four_phonon_percent_of_heat_carrying_phonons_scattering": 27, "tunnelling_percent_of_conductivity": 6}, "measured": ["The measured thermal conductivity of the lattice is 5.6 W/(m K), at 300 K, on a single crystal (quoted by Linnera and Karttunen, Physical Review B, 2017).", "Defects scatter too, so a real sample's value tends to lie below a perfect crystal's.", "Measured: thermal conductivity 5.58 W/(m K) (cuprite, 299 K).", "Measured: thermal conductivity 0.0558 W/(cm K), or 5.58 W/(m K) (299.6 K, 99.96% pure, large single crystal).", "Measured: thermal conductivity 5.44 W/(m K) (296.6 K, 99.9% pure, crystals with polycrystalline interface)."], "structure": {"origin_choice": 2, "cell": {"a": 4.246}, "sites": [["Cu", "4b", 0, 0, 0], ["O", "2a", 0.25, 0.25, 0.25]], "relaxed_in": "r²SCAN", "starting_structure": "a measured one from the Crystallography Open Database"}, "ground_state": {"method": "r²SCAN", "program": "dft", "energy_above_hull_meV_per_atom": 27, "magnetic_order": "none"}, "notes_on_the_results": {"notes": ["The conductivity would be 49% higher without four-phonon scattering, and unchanged in the relaxation-time approximation.", "Our own correction for the longest sound waves, which phono3py's mesh samples poorly, gives 4% of the conductivity.", "A separate calculation of its harmonic spectrum, by frozen waves, found no imaginary mode at its own wavevectors."]}, "run_times": {"this_property": ["Drawing of randomly displaced supercells: 1 s on 4 vCPUs (AMD EPYC).", "r²SCAN single point, 80 runs: from 22 s (18 atoms, 3×3×3 k-mesh) to 94 s (30 atoms, 18 k-points) on 4 vCPUs, summing to 75 min.", "r²SCAN single point, 2 runs (30 atoms, 72 k-points): 76 to 98 s each on 16 vCPUs.", "r²SCAN DFPT permittivity and Born charges with their ground state (6 atoms, 500 k-points, 1,152-point k-mesh for the field's response in a reduced basis): 3.4 min on 4 vCPUs (AMD EPYC).", "phono3py and FourPhonon, phonon Boltzmann transport with three-phonon scattering and randomly sampled four-phonon processes, after a fit of force constants to given forces (6 atoms, 2,197 three-phonon q-points): 69 s on 16 vCPUs (Intel Xeon).", "Together these used 6.3 vCPU-hours."]}}